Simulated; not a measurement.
{"fragment": "Mo(CH2CHCH2)(CO)2", "formula": "MoC5H5O2", "face": "Mo(111)", "about": "Part of a network of reactions for the thermal atomic layer deposition of Mo on itself. The slab was cut from the crystal at rev-vdW-DF2's lattice (a = 3.149 Å), and is 9.7 Å thick, with its lowest 50% of atoms held. In rev-vdW-DF2 its surface energy is 8% above that of the lowest face that was tried, (110). In rev-vdW-DF2's tests of this slab with Cl, CO and an adatom, a finer k-mesh than the energies' moved an energy of adsorption by up to 0.03 eV (1.5%), a wider cell (where the site was the same) by 0.010 eV (0.6%), and more held layers by 0.06 eV (3.7%), where the percentages are of those energies' mean size.", "method": "Plane-wave PAW DFT. rev-vdW-DF2 made the structures and vibrations, from starts that learned potentials proposed, and r²SCAN+rVV10, optB88-vdW and RPBE are single points on those structures. optB88-vdW is close kin to rev-vdW-DF2, so their agreement shows little, and RPBE has no dispersion, so it binds large fragments too weakly. A star marks what is adsorbed. Each fragment is alone in its cell on a clean face, where a film that grows is crowded and rough. Energies are electronic, with no zero-point energy unless they say so. The slab is Mo84, with its lowest 42 atoms held, in a cell of 1.20 nm² by 27.5 Å, with a dipole correction. Its k-mesh is 2×2 shifted for structures and 3×3 shifted for energies, which are extrapolated from a Gaussian smearing of 0.2 eV. Each energy had a search for lower electronic states. rev-vdW-DF2's also tested for a magnet, and the other methods have spin only where it found one. Free molecules and solids were relaxed in rev-vdW-DF2 too, in cells and meshes of their own, and each method has one cutoff for them and the slab. Atoms count as bonded within 1.22 times the sum of their covalent radii plus 0.1 Å, and hollows of different stacking aren't told apart. Wavenumbers are with the slab held still, so by the reduced mass the stretch of a bond to one of its atoms is too low, by up to about half where that atom is much the lighter.", "search": "The learned potential PET-MAD relaxed 112 starts, which were made by docking it at random sites. It then tried 96 changes to the lowest. Another learned potential relaxed 144 more starts. DFT relaxed 5 of the proposed structures.", "known_errors": ["Against 9 binding energies of H, O and small molecules on Ru, Rh and Ir, derived from measurements, the mean absolute error was 0.33 eV (29% of the mean size) in rev-vdW-DF2, 0.49 (43%) in r²SCAN+rVV10, 0.33 (29%) in optB88-vdW and 0.29 (25%) in RPBE. In rev-vdW-DF2, all of them were too strong. RPBE's error is mostly that of NH₃ and two alkanes, which it binds too weakly or not at all. In rev-vdW-DF2, 7 differences between them of over 0.2 eV (0.61 on average) were 25% off, and 100% had the right sign. So rev-vdW-DF2 missed our pass mark (0.2 eV and 25%, with differences under 50% off and 85% right in sign). Trends between faces are barely tested. No measured case had a halogen, a precursor or a large ligand, or was on Mo or a compound.", "In all 26 whole reactions that were checked against tabulated enthalpies (of metal halides, carbonyls and RuO₄), all four methods put the way from the gaseous precursor to the film too far uphill, by a mean 1.6 to 1.9 eV a molecule (47% to 57% of the mean size). Their spread doesn't show this error, and how it's shared among the steps is unknown.", "A random 75 early fragments were searched again, about three times as hard and from another seed. In rev-vdW-DF2 that found a state over 0.1 eV lower (3% of a mean formation energy) in 6 of them, by at most 0.8 eV. The larger ones among them had had about 50 to 65 starts on PET-MAD, where later ones have 112."], "first_starts_that_became_something_else_on_PET-MAD": {"Mo(CH2CHCH2)(CO)* + CO*": 2, "MoO(CH2CHCH2)C(CO)*": 2, "MoH(CH2CCH2)(CO)2*": 1, "MoH(CH2CHCH)(CO)2*": 1, "others": 1}, "formation_energy_eV": {"reaction": "Mo(solid) + 5 CH4(g) + 2 H2O(g) → Mo(CH2CHCH2)(CO)2* + 9.5 H2(g)", "rev-vdW-DF2": 3.02, "r²SCAN+rVV10": 3.4, "optB88-vdW": 3.0, "RPBE": 5.35, "range": "2.35 eV, 64% of their mean size (0.40 eV without RPBE)", "signs": "agree"}, "in_rev-vdW-DF2": {"bonded": "Mo to 7 Mo; C to 1 Mo (×2); C to 2 Mo (×2); O to 2 Mo (×2)", "bonds_to_the_slab_Å": {"Mo1–Mo(s)": [2.67, 2.67, 2.92, 2.92, 2.99, 2.99, 3.34], "C2–Mo(s)": [2.35], "C7–Mo(s)": [2.36], "C10–Mo(s)": [2.06, 2.13], "O11–Mo(s)": [2.19, 2.27], "C12–Mo(s)": [2.06, 2.12], "O13–Mo(s)": [2.19, 2.26]}, "own_bonds_Å": {"Mo1–C2": 2.35, "Mo1–C5": 2.17, "C2–C5": 1.45, "Mo1–C7": 2.35, "C5–C7": 1.45, "Mo1–C10": 2.19, "C10–O11": 1.32, "Mo1–C12": 2.18, "C12–O13": 1.32}, "bader_charge_e": -2.34, "bader_charges_e": {"Mo1": 0.85, "C2": -0.36, "C5": -0.16, "C7": -0.36, "C10": -0.09, "O11": -1.12, "C12": -0.09, "O13": -1.12}, "work_function_eV": {"clean": 4.27, "with_it": 4.17}, "d_band_centre_of_the_bonded_atoms_when_clean_eV": -0.15, "largest_move_of_a_slab_atom_Å": 0.42, "wavenumbers_cm-1": "133 134 163 169 189 202 210 211 291 297 335 344 354 373 395 401 419 489 528 556 645 687 739 895 935 972 978 1091 1128 1150 1160 1318 1342 1355 2620 2645 2995 2998 3054", "poses_and_their_eV_above_it_on_the_structures_mesh": [["Mo to 7 Mo; C to 1 Mo (×2); C to 2 Mo (×2); O to 2 Mo (×2)", 0.0], ["Mo to 7 Mo; C to 1 Mo; H to 1 Mo (×2); C to 2 Mo (×3); O to 2 Mo (×2)", 0.15], ["Mo to 7 Mo; C to 1 Mo; H to 1 Mo (×2); C to 2 Mo (×3); O to 2 Mo", 0.28], ["Mo to 4 Mo; C to 1 Mo (×2); C to 2 Mo (×2); H to 1 Mo; C to 4 Mo; O to 1 Mo (×2)", 0.39], ["Mo to 4 Mo; C to 1 Mo (×2); C to 3 Mo; H to 1 Mo; C to 4 Mo; O to 1 Mo (×2); C to 2 Mo", 0.44]], "structure_Å": "Mo1 0.00 0.00 1.07; C2 -1.78 -0.96 2.27; H3 -2.85 -0.82 1.93; H4 -1.64 -1.89 2.85; C5 -1.18 0.21 2.88; H6 -0.62 0.10 3.81; C7 -1.31 1.53 2.28; H8 -0.84 2.34 2.86; H9 -2.35 1.79 1.94; C10 1.23 -1.80 1.26; O11 1.01 -3.09 1.42; C12 1.80 1.21 1.26; O13 2.09 2.49 1.42; Mo(s) -0.26 0.05 -1.58; Mo(s) 0.54 -2.36 -0.68; Mo(s) 1.39 1.99 -0.67; Mo(s) -2.77 0.54 -0.71; Mo(s) -2.05 -1.85 0.12; Mo(s) 2.52 -0.49 0.33; Mo(s) -1.22 2.47 0.12; Mo(s) 1.42 -4.77 0.08; Mo(s) 3.11 3.89 0.09"}, "run_times": ["a search for a fragment's poses with the learned potential PET-MAD (97 atoms): 1,301 s on 16 vCPUs (AMD EPYC).", "relaxations with a learned potential, and not DFT (97 atoms): 39 s on one shared H100.", "rev-vdW-DF2 relaxation of a slab, 6 runs (84 to 97 atoms): 71 to 948 s each on 16 vCPUs (AMD EPYC, Intel Xeon).", "rev-vdW-DF2 single point on a slab, with a search for lower electronic states, 3 runs (84 to 97 atoms): 73 to 892 s each on 16 vCPUs (AMD EPYC, Intel Xeon).", "r²SCAN+rVV10 single point on a slab, with a search for lower electronic states, 2 runs (84 to 97 atoms): 220 to 498 s each on 16 vCPUs (AMD EPYC, Intel Xeon).", "optB88-vdW single point on a slab, with a search for lower electronic states, 2 runs (84 to 97 atoms): 70 to 100 s each on 16 vCPUs (AMD EPYC).", "RPBE single point on a slab, with a search for lower electronic states, 2 runs (84 to 97 atoms): 72 to 80 s each on 16 vCPUs (AMD EPYC).", "rev-vdW-DF2 force constants of an adsorbate by finite differences in the DFT code, 3 runs (97 atoms): 675 to 2,018 s each on 16 vCPUs (Intel Xeon)."]}